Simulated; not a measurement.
{"formula": "Rb3BiV2O8", "space_group": "P-3m1", "property": "relaxed structure and formation energy", "method": {"name": "r²SCAN", "program": "dft", "known_error": "On oxides and halides in our tests, it missed measured formation enthalpies by 0.07 eV per atom and volumes by 1% on average. Its competing phases and elements may have used any of our builds. Put on one zero, their energies agreed within 0.13 meV per atom in nine of ten, but about one magnetic run in fifty ended in another state."}, "notes": ["A learned potential took the relaxation's first steps, and DFT finished it. No distortion of lower symmetry was looked for, except any that an order of spins or orbitals brings, so the crystal may be unstable against one.", "The values with spin–orbit coupling rest on a further run, with no atom moved. All the others leave it out. In our tests on four compounds of Pb, formation energies lay 0.12 eV per atom below measured enthalpies on average without the coupling, and 0.03 below with it.", "The hull is built from a list of measured and predicted phases of these elements, in the same method. Most of those were relaxed by a learned potential and then loosely by DFT, which in a few left the potential's cell as it was.", "In our tests the cohesive energies of 22 transition metals missed by 0.4 eV per atom on average, and a compound carries its elements' errors in proportion.", "Without spin–orbit coupling, which lowers free atoms of Tl, Pb, Bi and Po, the cohesive energy is too high.", "A label such as Rb1 counts that element's sites, in the structure's order.", "The formation energy is relative to bcc Rb, rhombohedral Bi, bcc V and O₂ molecules.", "Our list of phases has no other structure of this formula, so none was compared.", "With spin–orbit coupling a gap in r²SCAN is usually too narrow, so it needn't be nearer the real one than the gap without."], "structure": {"cell": {"a": 6.068, "c": 7.873}, "sites": [["Rb", "1a", 0, 0, 0], ["Rb", "2d", "1/3", "2/3", 0.3076], ["Bi", "1b", 0, 0, 0.5], ["V", "2d", "1/3", "2/3", 0.7531], ["O", "2d", "1/3", "2/3", 0.9621], ["O", "6i", 0.1776, 0.8224, 0.6782]], "relaxed_in": "r²SCAN", "before_relaxation": {"source": "a calculated one, made by putting other elements into a structure from the Materials Project or the Crystallography Open Database and relaxing it with the learned potential PET-OMat", "space_group": "P-3m1", "cell": {"a": 6.175, "c": 7.998}, "sites": [["Rb", "1a", 0, 0, 0], ["Rb", "2d", "1/3", "2/3", 0.3018], ["Bi", "1b", 0, 0, 0.5], ["V", "2d", "1/3", "2/3", 0.7493], ["O", "2d", "1/3", "2/3", 0.9595], ["O", "6i", 0.177, 0.823, 0.6757]]}}, "values": {"formation_energy_eV_per_atom": -2.301, "energy_above_hull_meV_per_atom": 0, "cohesive_energy_eV_per_atom": 4.92, "band_gap_eV": 3.7, "gap_is_direct": false, "least_direct_gap_eV": 3.74, "density_g_per_cm3": 4.6, "volume_Å3_per_atom": 17.93, "magnetic_order": "none", "formation_energy_with_spin_orbit_eV_per_atom": -2.262, "band_gap_with_spin_orbit_eV": 3.27, "least_direct_gap_with_spin_orbit_eV": 3.27, "dimensions_of_bonding": 3, "is_polar": false, "nearest_neighbours_Å": {"V–O": 1.65, "Bi–O": 2.34, "Rb–O": 2.72}, "neighbours": {"Rb1": "12 O (6 at 3.15 and 6 at 3.52 Å)", "Rb2": "10 O (1 at 2.72, 6 at 3.04 and 3 at 3.35 Å)", "Bi": "6 O at 2.34 Å [BiO₆ octahedron]", "V": "4 O (1 at 1.65 and 3 at 1.74 Å) [VO₄ tetrahedron]", "O1": "1 V at 1.65 Å and 4 Rb (1 at 2.72 and 3 at 3.52 Å)", "O2": "1 V at 1.74 Å, 1 Bi at 2.34 Å (V–O–Bi 163°) and 4 Rb (2 at 3.04, 1 at 3.15 and 1 at 3.35 Å)"}, "shortest_distances_of_other_pairs_Å": {"Rb–V": 3.51, "Rb–Bi": 3.82}, "lowest_mixture_of_other_formulas": [{"formula": "Rb3Bi2V3O12", "space_group": "C2/c", "share_of_atoms": 0.476, "formation_energy_eV_per_atom": -2.274, "structure_is_by_analogy": true}, {"formula": "Rb4V2O7", "space_group": "C2/m", "share_of_atoms": 0.464, "formation_energy_eV_per_atom": -2.46, "structure_is_by_analogy": true}, {"formula": "Bi2O3", "space_group": "P2_1/c", "share_of_atoms": 0.059, "formation_energy_eV_per_atom": -1.284, "structure_is_from": "the Materials Project"}], "energy_above_that_mixture_meV_per_atom": 0}, "notes_on_the_results": {"notes": ["Through its 6 O, Bi shares corners with 6 V. Through its 4 O, V shares corners with 3 Bi. That count leaves out Rb.", "The relaxed crystal is itself among the listed phases, one from Alexandria.", "No moments survive from a start with parallel spins.", "The band gap is indirect, from H to L. The least direct gap lies at H.", "Without spin–orbit coupling, a wide gap in r²SCAN of an oxide of Bi is typically within about 10% of the measured edge of absorption."]}, "run_times": {"relaxation_and_ground_state": ["r²SCAN single point, 3 runs (14 atoms): from 10 s (36 k-points, spin-polarised) to 19 s (144 k-points) on 4 vCPUs (Intel Xeon), summing to 39 s.", "r²SCAN relaxation (14 atoms, 36 k-points, 7 steps): 18 s on 4 vCPUs (Intel Xeon).", "r²SCAN single point with band energies, 2 runs (14 atoms, 36 k-points): 18 s (bands at 39 k-points) and 20 s (bands at 34 k-points) on 4 vCPUs (Intel Xeon).", "r²SCAN+SOC single point with band energies, 2 runs (14 atoms, 36 k-points): 10 s (with a search for the band edges over many further k-points) and 11 s (bands at 11 k-points) on 16 vCPUs (Intel Xeon).", "Together these used 12 vCPU-minutes."]}}